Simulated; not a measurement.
{"formula": "CuCr2Te4", "space_group": "Fd-3m", "property": "magnetic moments under pressure", "method": {"name": "r²SCAN+rVV10, from cells of slightly less and more volume with the shape and atoms relaxed, at 0 K", "program": "dft", "known_error": "In our tests of r²SCAN on three strongly magnetic metals, the net moment's fall with pressure was within 12% of the measured one in two of them, but three times too small in YFe₂, and in 29 crystals whose d ln m/d ln V was 1 or more, another meta-GGA found no magnetic order in half, and typically differed by a factor of two in the rest."}, "notes": ["The values leave out spin–orbit coupling.", "The remaining notes are on the crystal's structure and ground state.", "r²SCAN+rVV10 can give a metal moments that are too large, or that the real one lacks, and can choose the wrong order."], "structure": {"origin_choice": 2, "cell": {"a": 11.141}, "sites": [["Cu", "8a", 0.125, 0.125, 0.125], ["Cr", "16d", 0.5, 0.5, 0.5], ["Te", "32e", 0.2562, 0.2562, 0.2562]], "relaxed_in": "r²SCAN+rVV10", "starting_structure": "a calculated one from the Materials Project"}, "values": {"log_moment_slope_with_log_volume": 0.63, "hydrostatic_bulk_modulus_GPa": 65.2}, "ground_state": {"method": "r²SCAN+rVV10", "program": "dft", "energy_above_hull_meV_per_atom": 0, "magnetic_order": "ferromagnetic"}, "notes_on_the_results": {"notes": ["With 2% less and more volume (steps of 0.02 in ln V), and the shape and atoms relaxed, in the same magnetic order, the pressure changes by +1.37 and −1.24 GPa, which is a bulk modulus of 65.2 GPa.", "The integral of the spin density's size, which is 1.13 μB per atom, changes by −1.26% when squeezed and by +1.26% when stretched, so d ln m/d ln V is 0.63. The net moment changes by −0.010 and +0.009 μB per formula unit."]}, "run_times": {"this_property": ["r²SCAN+rVV10 relaxation in a fixed cell, 3 runs (14 atoms, 7×7×7 k-mesh, spin-polarised): from 15 s (1 step) to 25 s (3 steps) on 16 vCPUs (AMD EPYC), summing to 60 s."]}}